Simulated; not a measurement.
{"molecule": "NiPr", "what": "The cross section and rate for the ionisation of isopropylnitrene by electrons, with its polarisability, in the gas", "formula": "C3H7N", "smiles": "CC(C)[N]", "about": "Each species is calculated as one molecule in vacuum, in its lowest form found. Molecules are chosen to fill series, and some have never been made.", "method": {"structure": "The lowest form found of the neutral, a triplet, from starts that the learned potential OrbMol-v2 proposed. It was relaxed in ωB97X-D3(BJ), in PySCF.", "cross_section": "The binary-encounter-Bethe (BEB) model of Kim and Rudd (Phys. Rev. A 50, 3954), a formula with no fitted constant, on the binding and kinetic energies of Hartree–Fock orbitals from PySCF 2.15.1. Those are in def2-TZVP. The level with the largest share (89%) of the orbital that ωB97X-D3(BJ)'s ion lacks is moved to ωB97M-V's vertical ionisation energy, as is any that lies above that, and the others keep Hartree–Fock's energies, which are often too deep. The rates depend strongly on those levels, so they're rougher than the peak. It's the total over all the ions that a collision gives, but leaves out excitation followed by autoionisation. Orbitals of like energies are listed together.", "on_G₀W₀'s_levels": "The same sum, on ωB97X-D3(BJ)'s orbitals in that basis, with their binding energies from PySCF's G₀W₀ (density-fitted, by analytic continuation), and with no level moved. Each estimates a band of the photoelectron spectrum, without spin–orbit coupling, though beyond about 20 eV a real band often breaks up into satellites. Levels that DFT puts deeper than 40 eV only keep DFT's energies, and are marked so. A level's make-up is Löwdin's, in the free atoms' orbitals. Each spin has levels of its own, which only roughly stand for the ion's multiplets.", "dipole_and_polarisability": "ωB97M-V without its VV10 term, in PySCF, with all electrons in x2c-TZVPPall and diffuse functions. The polarisability is the electronic part alone, from the dipole in small static fields."}, "checks_against_measurements": ["On 13 measured peak cross sections of main-group molecules (etchants, CO2 and halides of Si, Ga, Ge and Sn), BEB on Hartree–Fock's levels is off by a mean of 1.54 Å² (20.6%), and it misses the limits that were set beforehand (20% in values, 50% in their differences, and 85% of those with the right sign). Its mean signed error is -9.8%, and its largest is 3.71 Å². Its differences between related molecules are 38% off, and 10 of the 11 that are clearly not zero have the right sign. On those 13, BEB on G₀W₀'s levels is off by 22.7%, and misses the limits too. On 7 more (alcohols, oxides of nitrogen and C2H2), which are too few to judge, the two are off by 12.5% and 20.6%, or 16.1% and 19.5% with a rough value for SiMe4.", "The rates, and the cross sections away from the peak, aren't checked.", "On 240 measured photoelectron bands up to 20 eV, of 50 small closed-shell molecules with no metal (matched in order), G₀W₀ is off by a mean of 0.24 eV (1.6%) and at most 1.0 eV, which passes the limit of 3% that was set beforehand. On 58 measured first bands of closed shells, many with heavy atoms, G₀W₀ is off by a mean of 0.15 eV (1.3%) and at most 0.5 eV, which passes the limit of 3% that was set beforehand. Radicals' aren't checked.", "On 16 measured polarisabilities (of hydrides, halides, three metallocenes and OsO4), ωB97M-V is off by a mean of 0.31 Å³ (3.6%), which passes the limit of 6% that was set beforehand, as do its trends. It had no case like this one, so this counts as unchecked."], "vertical_ionisation_energy_eV": {"ωB97M-V": 10.21, "PBE0-D3(BJ)": 10.26, "r²SCAN-D4": 10.19, "B2GP-PLYP-D3(BJ)": 10.3, "CCSD(T)": 10.3}, "Hartree–Fock_orbitals_[binding_eV,kinetic_eV,electrons]": [[12.1, 44.3, 2, "moved to the ionisation energy"], [12.4, 43.3, 1], [13.5, 31.8, 2], [13.7, 40.4, 1], [14.2, 32.9, 1], [14.8, 36.1, 1], [15.0, 27.2, 2], [15.5, 28.2, 1], [15.7, 31.2, 1], [16.4, 30.4, 1], [16.8, 34.9, 1], [17.0, 26.8, 1], [17.9, 31.2, 1], [19.8, 37.1, 1], [21.2, 36.9, 1], [25.0, 42.4, 1], [25.7, 35.1, 2], [27.5, 41.8, 1], [30.4, 39.5, 1], [33.4, 51.8, 1], [305.8, 435.9, 6], [423.8, 602.2, 2]], "BEB_cross_section_Å²": {"12 eV": 0.186, "15 eV": 0.734, "20 eV": 2.66, "30 eV": 5.8, "50 eV": 8.64, "70 eV": 9.36, "100 eV": 9.25, "200 eV": 7.46, "500 eV": 4.42, "1000 eV": 2.69}, "its_peak": {"eV": 79, "Å²": 9.41}, "BEB_rate_coefficient_for_Maxwellian_electrons_m³_per_s": {"kT = 2 eV": {"value": 1.3e-16, "with_the_methods'_highest_and_lowest_ionisation_energies": [1.2e-16, 1.3e-16]}, "kT = 3 eV": {"value": 1.2e-15, "with_the_methods'_highest_and_lowest_ionisation_energies": [1.2e-15, 1.2e-15]}, "kT = 5 eV": {"value": 9.4e-15, "with_the_methods'_highest_and_lowest_ionisation_energies": [9.3e-15, 9.5e-15]}, "kT = 10 eV": {"value": 5.7e-14, "with_the_methods'_highest_and_lowest_ionisation_energies": [5.6e-14, 5.7e-14]}}, "on_G₀W₀'s_levels": {"G₀W₀_levels_[binding_eV,kinetic_eV,electrons,make-up]": [[10.7, 49.0, 2, "72% N 2p"], [11.7, 44.8, 1, "54% N 2p, 23% C 2p"], [12.8, 43.3, 1, "47% N 2p, 30% C 2p"], [13.0, 32.2, 2, "64% C 2p, 32% H 1s"], [13.4, 33.1, 1, "60% C 2p, 31% H 1s"], [13.7, 33.2, 1, "49% C 2p, 30% H 1s"], [14.3, 27.8, 2, "59% C 2p, 38% H 1s"], [14.9, 30.5, 2, "58% C 2p, 27% H 1s"], [15.4, 31.4, 2, "55% C 2p, 22% H 1s"], [16.1, 27.7, 1, "66% C 2p, 24% H 1s"], [16.5, 29.7, 1, "59% C 2p, 21% H 1s"], [18.4, 36.9, 1, "43% C 2p, 25% H 1s"], [19.2, 37.2, 1, "34% C 2p, 28% H 1s"], [22.7, 44.0, 1, "27% C 2s, 26% N 2s"], [23.0, 36.0, 2, "48% C 2s, 33% H 1s"], [23.9, 44.3, 1, "36% C 2s, 23% N 2s"], [26.8, 41.6, 1, "50% C 2s"], [28.1, 48.4, 1, "39% N 2s, 35% C 2s"], [279.9, 435.5, 6, "99% C 1s", "DFT's"], [392.8, 601.5, 2, "100% N 1s", "DFT's"]], "BEB_cross_section_Å²": {"12 eV": 0.126, "15 eV": 0.853, "20 eV": 3.09, "30 eV": 6.54, "50 eV": 9.51, "70 eV": 10.2, "100 eV": 10.0, "200 eV": 8.02, "500 eV": 4.73, "1000 eV": 2.87}, "its_peak": {"eV": 77, "Å²": 10.2}, "BEB_rate_coefficient_for_Maxwellian_electrons_m³_per_s": {"kT = 2 eV": 1.3e-16, "kT = 3 eV": 1.3e-15, "kT = 5 eV": 1.1e-14, "kT = 10 eV": 6.3e-14}, "agreement": "Its first level, at 10.65 eV, is 4% above ωB97M-V's vertical ionisation energy. Its peak is 9% above that on Hartree–Fock's levels, and its rate at kT = 3 eV is 10% above theirs."}, "in_ωB97M-V": {"dipole_moment_D": 2.26, "mean_polarisability_Å³": 6.91}, "atoms_in_ωB97X-D3(BJ)_Å": "C 0.000 0.000 0.000; C -1.387 0.660 0.059; C -2.514 -0.379 0.174; N -1.589 1.476 -1.083; H 0.064 -0.667 -0.863; H 0.172 -0.587 0.906; H 0.786 0.752 -0.084; H -1.426 1.322 0.941; H -2.494 -1.052 -0.687; H -2.383 -0.972 1.082; H -3.490 0.107 0.211", "run_times": ["ωB97X-D3(BJ) relaxations of a neutral species, with its vibrations, and its single points in four functionals and with spin–orbit coupling, and its ions at that structure, its Hartree–Fock orbitals and its dipole in small fields, in PySCF (11 atoms): 609 s on 4 vCPUs (AMD EPYC).", "ωB97X-D3(BJ) single points of a neutral and its cation, with the neutral's Hartree–Fock orbitals and G0W0 levels, in PySCF (11 atoms): 66 s on 4 vCPUs (AMD EPYC)."]}